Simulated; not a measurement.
{"property": "capture of carriers at a defect's level", "host": "α-quartz SiO₂", "formula": "SiO2", "space_group": "P3_221", "defect": "N on a site of O next to S on a site of O", "symbol": "N_O–S_O", "level": "(+2/+1)", "method": "Every value is calculated by DFT, and not measured, in our plane-wave PAW DFT code. Each is under its method's name: the screened hybrid HSE06; DD-r²SCAN, which is r²SCAN with a share of 1/ε∞ = 0.417 of unscreened exact exchange; the middle-range hybrid HISS; or plain r²SCAN, whose gap is too narrow. The cell has 144 sites, on r²SCAN's lattice, with one mean-value k-point and smooth cutoffs centred on 510 eV (HSE06 and HISS) and 540 eV (DD-r²SCAN and r²SCAN). Each charge's start came from a search of many sites, shapes and spins in r²SCAN and HSE06, on an earlier build. HSE06 relaxed those starts. To find two states that a downhill path joins, one charge's structure is then given the other charge and relaxed. Each method relaxed both states at those spins, and followed each along the line through the minima, with closed shells kept unpolarised. Lower electronic states were searched for at both minima's structures, and not at the other points. The points take a looser SCF tolerance than the default, which moved a test's energy by under 0.2 meV. Where the carrier leaves its orbital on the defect, the difference of the two curves is extended as a straight line. Levels have Kumagai and Oba's correction (Phys. Rev. B 89, 195205), and count from that method's own band edges. The ions beyond the cell are added, as a second vibration that a point charge displaces, to the relaxation energies, Huang–Rhys factors, light, barriers and cross-sections. Cross-sections follow Alkauskas, Yan and Van de Walle (Phys. Rev. B 90, 075202), on each method's anharmonic curves. All take HSE06's electron–phonon coupling with the bands within 26 meV of the edge, uncorrected for the cell's charge, and a point charge's Sommerfeld factor at HSE06's harmonic mean mass. That analysis is by our own code. There is no spin–orbit coupling, dispersion term, vibrational entropy or narrowing of the gap by vibrations.", "lab_check": {"result": "This kind missed most of the marks that were set before it was compared with measurements. Only its levels passed. The figures are HSE06's, mostly for Si, Ge and GaN, and no gate oxide or silicon nitride was checked.", "levels": "Passed in HSE06 and DD-r²SCAN, and missed in the other two. 55 of 57 were found, and missed by 0.13 eV on average (10% of the gap), and by up to 0.67. DD-r²SCAN's missed by 0.13, HISS's by 0.18 and r²SCAN's by 0.28. Differences within a host missed by 0.14 eV, which is 90% of their mean size, though those over 0.2 eV had the right sign in 93% of pairs. The only three in oxides (Ga₂O₃ and ZnO) were all about 0.4 eV too shallow (34 to 71% of their depth). HSE06's gaps of GaN and AlN are 8% too narrow, and the other hybrids' 5 to 16% too wide. Oxides' gaps may be further off.", "relaxation_energies": "Missed. 20 were too large by 0.17 eV on average (53% of the measured mean), as an offset and not a factor, and the other hybrids' were larger still. In GaN about 0.07 eV of that comes from how the measured ones are defined. Changes within a host were good to 28%, and those over 0.1 eV had the right sign in 96% of pairs. Ten phonon energies were 37% too low, largely as they leave out the ions beyond the cell.", "light": "Missed. All 16 energies were too low, by 0.45 eV on average (17%; DD-r²SCAN's missed by 12% and HISS's by 11%) and by up to 1.3 in ZnO, though changes over 0.2 eV within a host all had the right sign. Ten widths in GaN were within 11% on average, but their order was unreliable.", "cross_sections": "Missed badly. 30 of 44 got a value. The 16 that release under three times their relaxation energy were off by a median factor of 10, and by up to 10⁵. The other 14 were off by a median factor of about 6,000, and by up to 10¹⁰ or more, nearly all too low, as were all 7 at attractive centres.", "barriers": "Missed. The cross-sections' own had a value for only 11, which missed by 0.02 eV on average, or as much as their size. Of the 16 classical barriers on the curves, 8 were under 0.1 eV, and the rest were 0.12 to 2.3 eV. So a high barrier or a small cross-section here doesn't show that the real capture is slow."}, "known_error": "A random sample, of 69 levels of 25 defects, was repeated in HSE06 in a cell about twice as large, at one k-point. In gaps over 2 eV the levels moved by 0.3% of the gap on average, the relaxation energies by 1.5% of their mean and the barriers by 5% of theirs. In narrower gaps those were 1.3%, 7% and 27%, the last mostly in a few cases. Cross-sections typically moved under twofold, but at worst by over 10⁵ (in Ge). By the later, fuller set of those repeats, about one in nine distances between the minima, and one in seven Huang–Rhys factors, moved by 10% or more. Searching 26 crossings in all coordinates changed their barriers by about 20% of their mean, and lowered 5 by over 0.1 eV. In a small cell, VASP's HSE06 repeated 172 sums of the two relaxation energies to 0.3% of their mean in the wider gaps, and to 0.5% in the narrower. In one more it ended in another electronic state, and was 55% higher. A barrier that rests on an extended curve is rough. Searching 61 defects again, with three times the random moves, found a lower state at 7 of their 183 stable charges (4%).", "definitions": "Q is the mass-weighted distance along the straight line from the higher charge's minimum (x = 0) to the lower's (x = 1). A charge's relaxation energy is its energy at the other's structure above its own minimum. Its phonon energy is from the cell's curvature along Q about that minimum, and its Huang–Rhys factor counts the phonons in its relaxation. A barrier on the curves is the least classical energy at which the two states meet, with the carrier at its band's edge. Tunnelling or a crossing off the line can make a real activation energy far lower, and a repulsive centre's field adds to it. Marcus's is (released − λ)²/4λ, for the mean relaxation energy λ, where the two are within twofold. A capture is inverted if it releases more than the final charge's relaxation energy. Light's energies are vertical ones, between the level and that band's edge. They're given where they lie in the gap and both charges keep the carrier on the defect, and don't show that it glows. A width is at half height, for a Gaussian. It takes one vibration along the line for all those in the cell, and so is narrower than they would give wherever soft and stiff ones both take part. A cross-section is for direct capture by many phonons alone, into one final structure, and is the coefficient over √(3kT/m), with the density-of-states mass. It leaves out capture through excited or hydrogen-like states, other vibrations, Auger capture and light, so a real one can be far larger. The carrier is taken to be in its band, though many oxides trap holes by themselves. A host's atom between the sites, with an empty site beside it, has sometimes just swung aside by about 1 Å, with its bonds whole. A small v is a vacancy.", "notes_with_values_in_HSE06_unless_they_name_another_method": ["Some of these results are doubtful; see the notes after them."], "band_gap_eV": {"HSE06": 7.82, "DD-r²SCAN": 10.58, "HISS": 8.97, "r²SCAN": 6.61}, "level_above_valence_band_eV": {"HSE06": 1.69, "DD-r²SCAN": 3.37, "HISS": 2.34, "r²SCAN": 0.88}, "distance_between_the_minima_u½Å": {"HSE06": 3.54, "DD-r²SCAN": 3.4, "HISS": 3.42, "r²SCAN": 3.58}, "longest_move_of_an_atom_Å": {"HSE06": 0.4, "DD-r²SCAN": 0.39, "HISS": 0.38, "r²SCAN": 0.4}, "part_of_each_relaxation_energy_from_ions_beyond_the_cell_eV": 0.33, "states": [{"charge": 2, "net_spin_μB": 1, "structure_in_HSE06": "One Si lies between the sites, with 3 O at 1.57 to 1.78 Å and 1 N at 1.76 Å. One N lies 0.32 Å from a 2-fold site of O, with 1 S at 1.66 Å and 2 Si at 1.76 to 1.81 Å. One S lies between the sites, with 1 N at 1.66 Å, 3 Si at 2.41 to 2.93 Å and 4 O at 2.87 to 3.09 Å. A 4-fold site of Si is empty, 1.39 Å from the Si, 1.36 Å from the N and 1.69 Å from the S. A 2-fold site of O is empty, 2.99 Å from the Si, 2.45 Å from the N and 1.29 Å from the S. The two empty sites are 1.62 Å apart.", "relaxation_energy_eV": {"HSE06": 1.34, "DD-r²SCAN": 1.41, "HISS": 1.39, "r²SCAN": 1.26}, "phonon_energy_meV": {"HSE06": 26, "DD-r²SCAN": 27, "HISS": 27, "r²SCAN": 25}, "Huang_Rhys_factor": {"HSE06": 42.0, "DD-r²SCAN": 43.0, "HISS": 42.0, "r²SCAN": 39.0}}, {"charge": 1, "net_spin_μB": 0, "structure_in_HSE06": "One Si lies between the sites, with 3 O at 1.59 to 1.84 Å and 1 N at 1.71 Å. One N lies on a 2-fold site of O, with 2 Si at 1.71 to 1.74 Å and 1 S at 1.79 Å. One S lies between the sites, with 1 N at 1.79 Å and 2 Si at 2.21 to 2.76 Å. A 4-fold site of Si is empty, 1.32 Å from the Si, 1.37 Å from the N and 1.56 Å from the S. A 2-fold site of O is empty, 2.92 Å from the Si, 2.45 Å from the N and 1.03 Å from the S. The two empty sites are 1.62 Å apart.", "relaxation_energy_eV": {"HSE06": 1.38, "DD-r²SCAN": 1.46, "HISS": 1.43, "r²SCAN": 1.34}, "phonon_energy_meV": {"HSE06": 28, "DD-r²SCAN": 31, "HISS": 30, "r²SCAN": 27}, "Huang_Rhys_factor": {"HSE06": 39.0, "DD-r²SCAN": 39.0, "HISS": 39.0, "r²SCAN": 39.0}}], "electron_capture": {"reaction": "N_O–S_O(+2) + e⁻ → N_O–S_O(+1)", "centre": "attractive", "energy_released_eV": {"HSE06": 6.14, "DD-r²SCAN": 7.21, "HISS": 6.64, "r²SCAN": 5.73}, "barrier_on_the_curves_eV": {"HSE06": "over 2.5", "DD-r²SCAN": "over 2.5", "HISS": "over 2.5", "r²SCAN": "over 2.5"}, "Marcus's_barrier_eV": {"HSE06": "over 2.5", "DD-r²SCAN": "over 2.5", "HISS": "over 2.5", "r²SCAN": "over 2.5"}, "emitted_light_eV": {"HSE06": 4.75, "DD-r²SCAN": 5.75, "HISS": 5.2, "r²SCAN": 4.39}, "its_width_at_0_K_eV": {"HSE06": 0.6, "DD-r²SCAN": 0.61, "HISS": 0.61, "r²SCAN": 0.59}, "absorbed_light_that_frees_the_carrier_eV": {"HSE06": 7.48, "DD-r²SCAN": 8.62, "HISS": 8.03}, "doubts_on_the_cross_section": "In HSE06 the capture releases over three times its relaxation energy, where one vibration gives far too little, and other routes usually take over. An attractive centre often captures much faster through its hydrogen-like states.", "direct_multiphonon_cross_section_at_300_K_cm²": {"HSE06": "under 1e-24", "DD-r²SCAN": "under 1e-24", "HISS": "under 1e-24", "r²SCAN": "under 1e-24"}, "in_HSE06": {"coupling_eV_per_u½Å": 0.012, "coupling_taken_at": "N_O–S_O(+1)", "Sommerfeld_factor_at_300_K": 51.0}}, "hole_capture": {"reaction": "N_O–S_O(+1) + h⁺ → N_O–S_O(+2)", "centre": "repulsive", "energy_released_eV": {"HSE06": 1.69, "DD-r²SCAN": 3.37, "HISS": 2.34, "r²SCAN": 0.88}, "barrier_on_the_curves_eV": {"HSE06": 0.03, "r²SCAN": 0.03}, "Marcus's_barrier_eV": {"HSE06": 0.02, "DD-r²SCAN": 0.65, "HISS": 0.15, "r²SCAN": 0.03}, "emitted_light_eV": {"HSE06": 0.34, "DD-r²SCAN": 1.96, "HISS": 0.94}, "its_width_at_0_K_eV": {"DD-r²SCAN": 0.62, "HISS": 0.61}, "absorbed_light_that_frees_the_carrier_eV": {"HSE06": 3.07, "DD-r²SCAN": 4.83, "HISS": 3.77, "r²SCAN": 2.22}, "doubts_on_the_cross_section": "A point charge overstates the repulsion of so heavy or weakly screened a carrier.", "direct_multiphonon_cross_section_at_300_K_cm²": {"HSE06": "under 1e-24", "DD-r²SCAN": "under 1e-24", "HISS": "under 1e-24", "r²SCAN": "under 1e-24"}, "in_HSE06": {"coupling_eV_per_u½Å": 0.003, "coupling_taken_at": "N_O–S_O(+2)", "Sommerfeld_factor_at_300_K": 4.2e-10}}, "agreement_between_methods": {"the_level_lies": {"in the gap's lower half": "HSE06, DD-r²SCAN, HISS and r²SCAN"}, "the_lower_barrier_on_the_curves_is": {"the hole's": "HSE06, DD-r²SCAN, HISS and r²SCAN"}, "the_electron's_capture_is": {"inverted": "HSE06, DD-r²SCAN, HISS and r²SCAN"}, "the_hole's_capture_is": {"inverted": "HSE06, DD-r²SCAN and HISS", "not inverted": "r²SCAN"}, "range_of_λ_among_the_hybrids_as_percent_of_its_mean": 5}, "atoms_in_HSE06": {"orbital_that_takes_the_carrier": "By Löwdin's projections at x = 0.5 and one k-point, which can make like atoms differ, it has 64% on S1 (mostly p) and 22% on N1 (mostly p), and 0% on the half of the atoms that is furthest from the defect.", "bonds_and_near_distances_that_change_most_Å_from_+2_to_+1": ["Si2–S1 2.405 → 2.207", "N1–S1 1.657 → 1.788", "O3–Si1 1.783 → 1.845", "Si3–N1 1.806 → 1.744", "Si1–N1 1.761 → 1.708", "Si2–O4 1.573 → 1.611"], "columns": "atom | place at x = 0, in Å from the defect's middle | move to x = 1, in Å | moments at x = 0 and 1, in μB | Bader charges likewise", "nearest_atoms": ["Si1 | -1.47 -0.40 0.76 | 0.08 -0.02 -0.04 | 0.02 0.00 | 3.29 3.27", "N1 | 0.28 -0.55 0.87 | 0.03 0.09 0.05 | 0.24 0.00 | -1.88 -1.91", "S1 | 1.19 0.08 -0.37 | -0.24 -0.09 -0.32 | 0.59 0.00 | 0.38 -0.34", "Si2 | 0.97 2.09 -1.67 | 0.04 -0.08 0.09 | 0.02 0.00 | 3.20 3.20", "O1 | -1.81 1.13 0.90 | -0.05 -0.04 -0.05 | 0.00 0.00 | -1.66 -1.67", "O2 | -1.88 -1.05 -0.62 | 0.00 -0.10 0.03 | 0.01 0.00 | -1.67 -1.68", "O3 | -2.27 -1.36 2.03 | 0.00 -0.01 0.01 | 0.00 0.00 | -1.70 -1.70", "Si3 | 1.07 -1.95 1.70 | 0.01 0.11 -0.03 | 0.02 0.00 | 3.31 3.31", "O4 | -0.22 2.31 -2.68 | 0.08 0.06 0.03 | 0.00 0.00 | -1.67 -1.67", "O5 | 2.35 -1.49 -2.77 | 0.00 -0.12 -0.07 | 0.01 0.00 | -1.67 -1.68", "O6 | -0.12 -2.13 -2.32 | -0.05 -0.18 -0.09 | 0.01 0.00 | -1.67 -1.67"]}, "curves_in_HSE06": {"columns": "x | Q in u½Å | the cell's energy in eV above its own minimum, of N_O–S_O(+2) | of N_O–S_O(+1). Brackets mark a point that the curve leaves out, as one charge's electrons are changing their state there or before it, and a dash one that wasn't obtained.", "points": ["-1.60 | -5.68 | 2.604 | 5.623", "-1.19 | -4.19 | 1.406 | 4.089", "-0.78 | -2.75 | 0.601 | 2.858", "-0.37 | -1.32 | 0.137 | 1.833", "0.00 | 0.00 | 0.000 | 1.048", "0.25 | 0.88 | 0.063 | 0.618", "0.50 | 1.77 | 0.254 | 0.287", "0.75 | 2.65 | 0.573 | 0.074", "1.00 | 3.54 | 1.012 | 0.000", "1.35 | 4.76 | 1.795 | 0.150", "1.69 | 5.98 | (2.728) | 0.601", "2.05 | 7.27 | (3.804) | 1.391", "2.45 | 8.67 | – | 2.580"]}, "host_crystal": {"primitive_cell_Å": ["4.9192 0.0000 0.0000", "-2.4596 4.2602 0.0000", "0.0000 0.0000 5.4160"], "supercell_matrix": [[-2, 1, 0], [-2, -3, 0], [2, 1, 2]], "nearest_image_Å": 13, "means_over_directions_in_r²SCAN": {"optical_permittivity": 2.4, "static_permittivity": 4.5, "mean_longitudinal_optical_phonon_meV": 124}, "masses_of_one_band_and_valley_in_HSE06": {"electron": {"density_of_states": 0.49, "harmonic_mean": 0.49}, "hole": {"density_of_states": 4.2, "harmonic_mean": 3.0}}}, "notes_on_the_results": {"notes_with_values_in_HSE06_unless_they_name_another_method": ["In N_O–S_O(+2), S has left its site.", "The search for starts, in HSE06 or r²SCAN, met a state well under its own lowest N_O–S_O(+2), at this charge or another, in which the host had rearranged further or another defect had formed. That state wasn't taken as a start.", "This N_O–S_O(+1) lies 0.50 eV above the lowest that was found at that charge, and so is metastable. The level between the two charges' lowest states is at 1.18 eV from the valence band's edge.", "In N_O–S_O(+1), S has left its site.", "A level that involves a strongly relaxed state can depend on the cell. "]}, "run_times": ["HSE06 relaxation and search for lower electronic states in our DFT code, 4 runs (144 atoms): 19 to 25 s each on one H100.", "HSE06 in our DFT code: both charges' relaxations, the points of both curves, and the searches for lower electronic states (144 atoms): 140 s on one H100.", "HSE06 relaxation of the perfect supercell, and band edges in the primitive cell, in our DFT code (144 atoms): 15 s on one H200.", "HSE06 electron–phonon couplings with the band edges in our DFT code (144 atoms): 111 s on one H100.", "DD-r²SCAN in our DFT code: both charges' relaxations, the points of both curves, and the searches for lower electronic states (144 atoms): 193 s on one H100.", "DD-r²SCAN relaxation of the perfect supercell, and band edges in the primitive cell, in our DFT code (144 atoms): 14 s on one H200.", "HISS in our DFT code: both charges' relaxations, the points of both curves, and the searches for lower electronic states (144 atoms): 250 s on one H100.", "HISS relaxation of the perfect supercell, and band edges in the primitive cell, in our DFT code (144 atoms): 24 s on one H200.", "r²SCAN in our DFT code: both charges' relaxations, the points of both curves, and the searches for lower electronic states (144 atoms): 545 s on 32 vCPUs (AMD EPYC 9755).", "r²SCAN relaxation of the perfect supercell, and band edges in the primitive cell, in our DFT code (144 atoms): 10 s on 32 vCPUs (AMD EPYC)."]}